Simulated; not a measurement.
{"step": "CH3CH(CH3)OH* → CH3CH(CH3)O* + H*", "face": "Pt(111)", "about": "Part of a network of reactions for the thermal atomic layer deposition of Pt on itself. The slab was cut from the crystal at rev-vdW-DF2's lattice (a = 3.954 Å), and is 6.8 Å thick, with its lowest 50% of atoms held. In rev-vdW-DF2's tests of this slab with Cl, CO and an adatom, a finer k-mesh than the energies' moved an energy of adsorption by up to 0.02 eV (1.5%), a wider cell (where the site was the same) by 0.03 eV (1.7%), and more held layers by 0.04 eV (2.7%), where the percentages are of those energies' mean size.", "method": "Plane-wave PAW DFT in our DFT code. rev-vdW-DF2 made the structures and vibrations, from starts that learned potentials proposed, and r²SCAN+rVV10, optB88-vdW and RPBE are single points on those structures. optB88-vdW is close kin to rev-vdW-DF2, so their agreement shows little, and RPBE has no dispersion, so it binds large fragments too weakly. A star marks what is adsorbed. Each fragment is alone in its cell on a clean face, where a film that grows is crowded and rough. Energies are electronic, with no zero-point energy unless they say so. The slab is Pt76, with its lowest 38 atoms held, in a cell of 1.29 nm² by 25 Å, with a dipole correction. Its k-mesh is 2×2 shifted for structures and 3×3 shifted for energies, which are extrapolated from a Gaussian smearing of 0.2 eV. Each energy had a search for lower electronic states. rev-vdW-DF2's also tested for a magnet, and the other methods have spin only where it found one. Wavenumbers are with the slab held still, so by the reduced mass the stretch of a bond to one of its atoms is too low, by up to about half where that atom is much the lighter. Reactants and products are each at their lowest found, and apart, from runs that aren't among those timed here. Free molecules and solids were relaxed in rev-vdW-DF2 too, in cells and meshes of their own, and each method has one cutoff for them and the slab. Atoms count as bonded within 1.22 times the sum of their covalent radii plus 0.1 Å, and hollows of different stacking aren't told apart.", "search": "The learned potential PET-MAD began 18 scans and 40 guesses with the bonds half made, and refined the lowest, which it also tried at 24 other places. Another learned potential climbed from 32 copies of the lowest tops. DFT tried 4 of the lowest paths, and a lower one may exist. Moves between sites and conformers are taken to be faster than the step. One calculator jumped between all these structures, which is the likely cause of any warning on its trajectory's energy.", "known_errors": ["Against 15 barriers of small molecules on Ru, Rh, Ir and NiAl, derived from measurements (three are those of functionals that match molecular beams, one of them RPBE), the mean absolute error was 0.41 eV (46% of the mean size) in rev-vdW-DF2, 0.50 (55%) in r²SCAN+rVV10, 0.35 (39%) in optB88-vdW and 0.16 (18%) in RPBE. On average rev-vdW-DF2 put the 7 from the gas 0.56 eV (77%) too low, the 5 splittings on the surface 0.29 eV (31%) too low and the 3 recombinations 0.28 eV (22%) too high. In rev-vdW-DF2, 29 differences between them of over 0.2 eV (0.87 on average) were 58% off, and 86% had the right sign. So rev-vdW-DF2 missed our pass mark (0.2 eV and 25%, with differences under 50% off and 85% right in sign). RPBE met it. Trends between faces are barely tested. No measured case had a halogen, a precursor or a large ligand, or was on Mo or a silicide.", "A random 162 steps were searched again on PET-MAD alone, about three times as hard and from another seed. In rev-vdW-DF2 its top was over 0.1 eV lower (about 14% of a typical barrier) in 24, and that much higher in 11. Only 10 of the lower ones were converged saddles that lead to the products, and those were at most 0.5 eV lower.", "As a test of the program alone, VASP made r²SCAN+rVV10 single points on the same structures for 1099 steps of smaller fragments without spin. Its barriers differed from our DFT code's by a mean 0.004 eV (0.6% of their mean size), and by at most 0.03."], "outcome": "The top is a saddle that was converged on DFT's forces, with a negative curvature along its mode. DFT relaxations from its two sides gave the structures before and after it. Those could stop at 0.05 eV/Å, so either may be a shelf and no true minimum.", "top_above_the_reactants_eV": {"rev-vdW-DF2": 0.82, "r²SCAN+rVV10": 0.83, "optB88-vdW": 0.86, "RPBE": 1.02, "range": "0.20 eV, 23% of their mean size (0.04 eV without RPBE)"}, "top_above_the_free_molecule_eV": {"rev-vdW-DF2": 0.07, "r²SCAN+rVV10": -0.12, "optB88-vdW": 0.04, "RPBE": 1.13, "range": "1.25 eV, 368% of their mean size (0.19 eV without RPBE)", "signs": "differ"}, "reaction_energy_eV": {"rev-vdW-DF2": 0.38, "r²SCAN+rVV10": 0.13, "optB88-vdW": 0.47, "RPBE": 0.84, "range": "0.71 eV, 156% of their mean size (0.34 eV without RPBE)", "signs": "agree"}, "rates": {"about": "By transition-state theory, at kT/h over the highest in free energy of the top and the two sides, with no tunnelling, diffusion or count of equivalent paths. Where two fragments meet, a constant is per site, and is to be multiplied by both coverages. The adsorbate's atoms vibrate harmonically on a rigid slab, with imaginary modes and those under 50 cm⁻¹ raised to that, which understates the entropy of what is loosely bound.", "°C": [200, 300, 400], "forward": {"rev-vdW-DF2_zero_point_change_to_the_top_eV": -0.2, "rev-vdW-DF2_prefactor_over_the_top_at_300_°C_per_s": "1.1e+12", "log10_rate_constant_per_s": {"rev-vdW-DF2": [5.4, 6.5, 7.4], "r²SCAN+rVV10": [5.3, 6.5, 7.3], "optB88-vdW": [5.0, 6.3, 7.1], "RPBE": [3.3, 4.8, 5.9], "range": [2.1, 1.7, 1.5], "range_without_RPBE": [0.4, 0.2, 0.3]}}, "backward": {"rev-vdW-DF2_zero_point_change_to_the_top_eV": -0.04, "rev-vdW-DF2_prefactor_over_the_top_at_300_°C_per_s": "5.9e+12", "log10_rate_constant_per_s": {"rev-vdW-DF2": [8.5, 9.3, 9.8], "r²SCAN+rVV10": [5.7, 7.0, 7.9], "optB88-vdW": [9.0, 9.7, 10.2], "RPBE": [11.3, 11.6, 11.8], "range": [5.6, 4.6, 3.9], "range_without_RPBE": [3.3, 2.7, 2.3]}}, "from_the_gas": {"about": "Of an ideal gas that is trapped at every collision, and then either leaves or takes this step, on 15 sites a nm².", "collisions_per_site_and_s_at_10_Pa": [10000.0, 9500.0, 8700.0], "log10_chance_per_collision": {"rev-vdW-DF2": [-3.7, -3.8, -3.7], "r²SCAN+rVV10": [-1.7, -2.0, -2.3], "optB88-vdW": [-3.4, -3.5, -3.5], "RPBE": [-15.0, -13.1, -11.7], "range": [13.3, 11.1, 9.4], "range_without_RPBE": [2.0, 1.8, 1.4]}}}, "in_rev-vdW-DF2": {"apart": {"CH3CH(CH3)OH*": "O to 1 Pt", "CH3CH(CH3)O*": "O to 3 Pt", "H*": "H to 3 Pt"}, "along_the_path": {"before": {"eV_against_the_top_on_the_structures_mesh": -0.84, "parting_O11–H12_Å": 0.98, "bonded": "O to 1 Pt"}, "top": {"eV_against_the_top_on_the_structures_mesh": 0.0, "parting_O11–H12_Å": 1.68, "bonded": "O to 1 Pt; H to 1 Pt"}, "after": {"eV_against_the_top_on_the_structures_mesh": -0.19, "parting_O11–H12_Å": 3.0, "bonded": "O to 1 Pt; H to 1 Pt"}}, "at_the_top": {"bonds_to_the_slab_Å": {"O11–Pt(s)": [2.07], "H12–Pt(s)": [1.62]}, "own_bonds_Å": {"C1–C5": 1.52, "C5–H6": 1.14, "C5–C7": 1.52, "C5–O11": 1.42}, "bader_charge_e": -0.1, "bader_charges_e": {"C1": 0.03, "C5": 0.49, "C7": 0.01, "O11": -0.87}, "work_function_eV": {"clean": 5.95, "with_it": 5.46}, "d_band_centre_of_the_bonded_atoms_when_clean_eV": -2.18, "largest_move_of_a_slab_atom_Å": 0.13, "wavenumbers_cm-1": "366i 39 75 89 168 201 213 248 284 393 451 557 609 808 877 903 916 1055 1109 1129 1239 1262 1332 1351 1391 1410 1427 1439 1675 2399 2817 2946 2969 3018 3021 3026", "structure_Å": "C1 0.00 0.00 4.00; H2 -0.63 -0.83 3.66; H3 0.79 -0.40 4.65; H4 -0.62 0.70 4.58; C5 0.62 0.72 2.81; H6 -0.23 1.06 2.13; C7 1.44 1.94 3.20; H8 2.28 1.65 3.84; H9 0.81 2.67 3.73; H10 1.85 2.44 2.30; O11 1.40 -0.24 2.11; H12 0.24 -1.29 1.49; Pt(s) 1.84 0.08 0.11; Pt(s) -0.44 -1.64 0.07"}}, "notes": ["In RPBE the reactant lies above the free molecule at this structure, so that method's rates here mean little.", "No barrier was sought between the gas and its adsorbed state."], "run_times": ["a search for a fragment's poses with the learned potential PET-MAD (88 atoms): 677 s on 16 vCPUs (Intel Xeon).", "a search for a step's saddles with the learned potential PET-MAD (88 atoms): 1,374 s on 16 vCPUs (AMD EPYC).", "rev-vdW-DF2 search for a saddle and its ends in our DFT code, with the learned potential PET-MAD choosing the steps, 2 runs (88 atoms): 1,451 to 1,893 s each on 16 vCPUs (AMD EPYC, Intel Xeon).", "rev-vdW-DF2 relaxation of a slab in our DFT code (76 atoms): 85 s on 16 vCPUs (Intel Xeon).", "rev-vdW-DF2 single point on a slab in our DFT code, with a search for lower electronic states, 3 runs (76 to 88 atoms): 26 to 482 s each on 16 vCPUs (AMD EPYC).", "r²SCAN+rVV10 single point on a slab in our DFT code, with a search for lower electronic states, 2 runs (76 to 88 atoms): 201 to 251 s each on 16 vCPUs (AMD EPYC).", "optB88-vdW single point on a slab in our DFT code, with a search for lower electronic states, 2 runs (76 to 88 atoms): 93 to 106 s each on 16 vCPUs (AMD EPYC).", "RPBE single point on a slab in our DFT code, with a search for lower electronic states, 2 runs (76 to 88 atoms): 88 to 135 s each on 16 vCPUs (Intel Xeon).", "searches for saddles and their ends with a learned potential, and not DFT (88 atoms): 25 s on one shared H100.", "rev-vdW-DF2 force constants of an adsorbate by finite differences in our DFT code, 2 runs (88 atoms): 1,118 to 1,565 s each on 16 vCPUs (Intel Xeon)."]}